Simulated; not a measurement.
{"formula": "La6Mg2CoIr", "space_group": "I4/m", "property": "relaxed structure and formation energy", "method": {"name": "r²SCAN", "program": "dft", "known_error": "On alloys and other crystals with few anions or none in our tests, it missed measured formation enthalpies by 0.05 eV per atom and volumes by 1.5% on average. Its competing phases and elements may have used any of our builds. Put on one zero, their energies agreed within 0.13 meV per atom in nine of ten, but about one magnetic run in fifty ended in another state."}, "notes": ["A learned potential took the relaxation's first steps, and DFT finished it. No distortion of lower symmetry was looked for, except any that an order of spins or orbitals brings, so the crystal may be unstable against one.", "The values with spin–orbit coupling rest on a further run, with no atom moved. All the others leave it out.", "The hull is built from a list of measured and predicted phases of these elements, in the same method. Most of those were relaxed by a learned potential and then loosely by DFT, which in a few left the potential's cell as it was.", "In our tests the cohesive energies of 22 transition metals missed by 0.4 eV per atom on average, and a compound carries its elements' errors in proportion.", "The states at the Fermi level are averaged over about 0.1 eV.", "A label such as La1 counts that element's sites, in the structure's order.", "Our list of phases has no other structure of this formula, so none was compared.", "r²SCAN puts the magnetic metals Cr, Fe and Co too low in energy beside many of their compounds, so one that has been made can seem unstable, most of all where that element is among its competing phases. In our tests, the formation energies of CoSb, Co₂P, Zr₂Co, HfCo₂, FeGe, FeSi and Cr₃Si lay about 0.1 to 0.2 eV per atom above measured ones, but those of Pt's alloys with Cr or Fe (CrPt₃, FePt, FePt₃ and Fe₃Pt) lay about as far below."], "structure": {"cell": {"a": 7.607, "c": 11.556}, "sites": [["La", "4e", 0, 0, 0.2554], ["La", "8h", 0.1996, 0.2787, 0], ["Mg", "4d", 0, 0.5, 0.25], ["Co", "2a", 0, 0, 0], ["Ir", "2b", 0, 0, 0.5]], "relaxed_in": "r²SCAN", "before_relaxation": {"source": "a calculated one from the Alexandria database", "space_group": "I4/m", "cell": {"a": 7.643, "c": 11.462}, "sites": [["La", "4e", 0, 0, 0.2513], ["La", "8h", 0.1935, 0.2907, 0], ["Mg", "4d", 0, 0.5, 0.25], ["Co", "2a", 0, 0, 0], ["Ir", "2b", 0, 0, 0.5]]}}, "values": {"formation_energy_eV_per_atom": -0.199, "energy_above_hull_meV_per_atom": 96, "cohesive_energy_eV_per_atom": 4.08, "band_gap_eV": 0.0, "states_at_fermi_level_per_eV_per_atom": 1.04, "unenhanced_sommerfeld_coefficient_mJ_per_K2_per_mol_of_atoms": 2.44, "density_g_per_cm3": 5.63, "volume_Å3_per_atom": 33.44, "magnetic_order": "none", "formation_energy_with_spin_orbit_eV_per_atom": -0.192, "band_gap_with_spin_orbit_eV": 0.0, "states_at_fermi_level_with_spin_orbit_per_eV_per_atom": 1.04, "dimensions_of_bonding": 3, "is_polar": false, "nearest_neighbours_Å": {"La–Co": 2.61, "La–Ir": 2.83, "La–Mg": 3.67}, "neighbours": {"La1": "1 Ir at 2.83 Å, 1 Co at 2.95 Å (Ir–La–Co 180°), 4 Mg at 3.80 Å and 8 La (4 at 3.94 and 4 at 4.01 Å)", "La2": "1 Co at 2.61 Å, 1 Ir at 2.84 Å (Co–La–Ir 162°), 4 Mg (2 at 3.67 and 2 at 4.25 Å) and 8 La (2 at 3.69, 2 at 3.94 and 4 at 4.01 Å)", "Mg": "12 La (4 at 3.67, 4 at 3.80 and 4 at 4.25 Å)", "Co": "6 La (4 at 2.61 and 2 at 2.95 Å) [octahedron, uneven bonds]", "Ir": "6 La (2 at 2.83 and 4 at 2.84 Å) [octahedron]"}, "lowest_mixture_of_other_formulas": [{"formula": "La4MgIr", "space_group": "F-43m", "share_of_atoms": 0.6, "formation_energy_eV_per_atom": -0.428, "structure_is_from": "the Materials Project"}, {"formula": "LaCo", "space_group": "P6_3/mmc", "share_of_atoms": 0.2, "formation_energy_eV_per_atom": -0.07, "structure_is_from": "our own calculations"}, {"formula": "LaMg", "space_group": "Pm-3m", "share_of_atoms": 0.2, "formation_energy_eV_per_atom": -0.125, "structure_is_from": "the Materials Project"}], "energy_above_that_mixture_meV_per_atom": 96}, "notes_on_the_results": {"notes": ["The formation energy is relative to double hcp La, hcp Mg, ferromagnetic fcc Co (lower in r²SCAN than its usual form) and fcc Ir.", "No lower state came from starting with parallel or opposed spins."]}, "run_times": {"relaxation_and_ground_state": ["The learned potential PET-OMat, first guess at the structure, which DFT may not use (10 atoms): 11 s on 4 vCPUs (AMD EPYC).", "r²SCAN single point, 10 runs (10 atoms): from 17 s (5×5×5 k-mesh, light settings) to 53 s (5×5×5 k-mesh, spin-polarised, light settings) on 4 vCPUs (Intel Xeon), summing to 6.0 min.", "r²SCAN single point (10 atoms, 5×5×5 k-mesh, spin-polarised, light settings): 41 s on 16 vCPUs (Intel Xeon).", "r²SCAN relaxation (10 atoms, 5×5×5 k-mesh, 6 steps): 12 s on 16 vCPUs (Intel Xeon).", "r²SCAN single point with band energies (10 atoms, 5×5×5 k-mesh, bands at 87 k-points): 15 s on 16 vCPUs (Intel Xeon).", "r²SCAN single point with density of states (10 atoms, 4×4×4 k-mesh, 8×8×8 k-mesh for the density of states): 17 s on 16 vCPUs (Intel Xeon).", "r²SCAN+SOC single point with density of states (10 atoms, 4×4×4 k-mesh, 8×8×8 k-mesh for the density of states): 57 s on 16 vCPUs (Intel Xeon).", "Together these used 62 vCPU-minutes."]}}